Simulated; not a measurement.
{"formula": "C12H14Cl2N2Sn", "space_group": "P2_1/c", "property": "band gap under pressure", "method": {"name": "r²SCAN+rVV10, from cells of slightly less and more volume with the shape and atoms relaxed, at 0 K", "program": "dft", "known_error": "In our tests of r²SCAN on nine mostly stiff crystals without moments, the gap's dE/d ln V was on average 1.0 eV from the measured one and its dE/dP 7 meV per GPa, though a soft crystal's error per GPa can be many times that."}, "notes": ["Its molecules, chains or layers are only weakly bound to one another, so the modulus, and any slope per GPa, is rough.", "The slopes leave out spin–orbit coupling, which can change them.", "The remaining notes are on the crystal's structure and ground state.", "The gap in r²SCAN+rVV10 is typically 20 to 30% too narrow, by our tests."], "caution": "Some of these results are doubtful; see the notes after them.", "values": {"gap_slope_with_pressure_meV_per_GPa": -36.9, "gap_slope_with_log_volume_eV": 0.44, "least_direct_gap_slope_with_log_volume_eV": 0.33, "hydrostatic_bulk_modulus_GPa": 11.8}, "structure": {"cell": {"a": 6.328, "b": 10.01, "c": 10.642, "beta": 97.48}, "sites": [["N", "4e", 0.1871, 0.2065, 0.9944], ["H", "4e", 0.0519, 0.2142, 0.6438], ["H", "4e", 0.1294, 0.5047, 0.7512], ["H", "4e", 0.2001, 0.6587, 0.6822], ["H", "4e", 0.2628, 0.0071, 0.6557], ["H", "4e", 0.3545, 0.5116, 0.6655], ["H", "4e", 0.3393, 0.1435, 0.8455], ["H", "4e", 0.4443, 0.6546, 0.1622], ["Sn", "2a", 0, 0, 0], ["C", "4e", 0.1678, 0.1966, 0.579], ["C", "4e", 0.1955, 0.5504, 0.6721], ["C", "4e", 0.2864, 0.0803, 0.5838], ["C", "4e", 0.3252, 0.2248, 0.911], ["C", "4e", 0.4335, 0.0607, 0.4981], ["C", "4e", 0.4487, 0.1616, 0.409], ["Cl", "4e", 0.2673, 0.6178, 0.373]], "relaxed_in": "r²SCAN+rVV10", "starting_structure": "a measured one from the Crystallography Open Database"}, "ground_state": {"method": "r²SCAN+rVV10", "program": "dft", "energy_above_hull_meV_per_atom": 188, "band_gap_eV": 2.76, "band_gap_with_spin_orbit_eV": 2.75, "magnetic_order": "none"}, "notes_on_the_results": {"notes": ["With 2% less and more volume (steps of 0.02 in ln V), and the shape and atoms relaxed, the pressure changes by +0.26 and −0.22 GPa, which is a bulk modulus of 11.8 GPa. Each 1% of volume changes a by 0.21%, b by −0.04% and c by 0.72%, and the angles too.", "The r²SCAN+rVV10 gap changes by −10 meV when squeezed and by +8 meV when stretched, so dE/d ln V is 0.44 eV and dE/dP is −36.9 meV per GPa.", "The least direct gap changes by −9 meV when squeezed and by +4 meV when stretched, so its dE/d ln V is 0.33 eV and its dE/dP is −28.1 meV per GPa. The two sides differ, so that slope is rough.", "A slope of under 1 eV in the volume is within the method's error, so even its sign is unsure."]}, "run_times": {"this_property": ["r²SCAN+rVV10 relaxation in a fixed cell, 9 runs (62 atoms, 60 k-points): from 22 s (1 step) to 85 s (8 steps) on 16 vCPUs (AMD EPYC), summing to 8.2 min.", "r²SCAN+rVV10 single point with band energies, 3 runs (62 atoms, 16 k-points): from 20 s (bands at 58 k-points) to 26 s (bands at 59 k-points) on 16 vCPUs (AMD EPYC), summing to 68 s.", "Together these used 2.5 vCPU-hours."]}}